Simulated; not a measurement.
{"material": "amorphous Pr₀.₉Sr₀.₁O₁.₄₅ on GaN", "family": "amorphous insulators on GaN and silicon carbide", "design": {"channel": "GaN", "host": "Pr", "guest": "Sr", "share": 0.1, "nitrogen": 0}, "what": "one periodic stack of amorphous Pr₀.₉Sr₀.₁O₁.₄₅ and GaN(0001), with two interfaces", "formula": "Ga120Pr36Sr4H18N120O67", "method": "Quenched from the melt with the learned potential PET-MAD, and partly relaxed in r²SCAN (our DFT code) with the channel's inner planes held. The barriers use this stack's line-up, HSE06 edges for the channel, and dielectric-dependent PBE0 edges for the vibrating glass. The channel is two mirrored halves, whose backs are capped with hydrogen and face each other across a gap.", "check_against_measurements": {"summary": "Barriers for holes were compared with 18 photoemission values from three groups, mostly of simple oxides on GaN. A change of insulator within one group's values was 0.63 eV off, against 1.03 eV for predicting no change, but among the metal oxides alone it was hardly better than predicting no change. Barriers for electrons failed the same check (1.6 eV off, no better than no change), and oxynitrides, the interface's own dipole and the other properties are unchecked.", "properties": {"barrier for holes": {"bar": "missed, with an error in a change of 0.63 eV, where 0.5 was allowed and predicting no change gives 1.03", "least_change_taken_as_resolved": "0.65 eV"}}, "failed": {"barrier for electrons": "an error in a change of 1.63 eV, against a bar of 0.50 and 1.60 for predicting no change"}}, "known_limit": "Against 12 measured cases on GaN and SiC, ten of this method's conduction edges were within about 0.8 eV, as often high as low. MgO's was about 3 eV too low, and that of an oxide of Al and Ti 1.5 eV too high. So a change in the barrier for electrons between insulators was no better than predicting none. Where our DFT code holds a lanthanide's 4f shell in the core, it uses pslibrary's PAW files with an added f projector. That projector was set by agreement with VASP, so a repeat in VASP isn't wholly independent.", "caveats": ["The learned potential treated Pr as La. DFT has Pr with its 4f shell in the core, so the edges leave out any 4f levels.", "By our own rule, a cell is partly crystallised if its cations' strongest Bragg peak is over half a perfect crystal's. Glassy ones have 0.15 to 0.4 of it, and some lie between.", "The hybrid's gaps of these glasses can miss those of real films by about 2 eV either way. Silica's is 9.9 eV against a measured 8.9 (Afanas'ev and Stesmans, 2000), and MgO's barriers on GaN are 2.3 eV for holes and 0.1 for electrons, against a measured 1.2 and 2.8 (Supardan and colleagues, 2019)."], "caution": "Some of these results are doubtful; see the notes after them.", "quench_ps": 13.8, "partly_crystallised": false, "strongest_bragg_peak_of_the_cations": 0.365, "barriers_ev": {"electrons": 1.649, "holes": 0.096}, "r2scan_gap_at_one_k_point_ev": 1.993, "largest_force_left_ev_angstrom": 0.148, "structure_from_learned_potential": {"lattice_angstrom": [[9.567, 5.524, 0.0], [-9.567, 5.524, 0.0], [0.0, 0.0, 50.022]], "sites_fractional": [["Ga", 0.0147, 0.5036, 0.5625], ["Ga", 0.1692, 0.8337, 0.5487], ["Ga", 0.0081, 0.9949, 0.5612], ["Ga", 0.1604, 0.3241, 0.5625], ["Ga", 0.3435, 0.6918, 0.561], ["Ga", 0.3364, 0.163, 0.5629], ["Ga", 0.4968, 0.4975, 0.5631], ["Ga", 0.6778, 0.8433, 0.5622], ["Ga", 0.4869, 0.9848, 0.5603], ["Ga", 0.6703, 0.3386, 0.5636], ["Ga", 0.8342, 0.6596, 0.5522], ["Ga", 0.8312, 0.168, 0.564], ["N", 0.1718, 0.6679, 0.5459], ["N", 0.3346, 0.0015, 0.5455], ["N", 0.1722, 0.1642, 0.5484], ["N", 0.3308, 0.5072, 0.5516], ["N", 0.5147, 0.8366, 0.546], ["N", 0.5013, 0.3346, 0.5492], ["N", 0.6688, 0.667, 0.5497], ["N", 0.8445, 0.0064, 0.5491], ["N", 0.6587, 0.1625, 0.551], ["N", 0.8426, 0.4969, 0.5479], ["N", 0.9987, 0.8285, 0.5452], ["N", 0.998, 0.3313, 0.5489], ["Ga", 0.1669, 0.6626, 0.507], ["Ga", 0.3376, 0.0047, 0.5069], ["Ga", 0.168, 0.1669, 0.5095], ["Ga", 0.3324, 0.5004, 0.5104], ["Ga", 0.5019, 0.8337, 0.508], ["Ga", 0.5004, 0.3334, 0.51], ["Ga", 0.6635, 0.6669, 0.5087], ["Ga", 0.8347, 0.0019, 0.5098], ["Ga", 0.6664, 0.1663, 0.5104], ["Ga", 0.8343, 0.4961, 0.5083], ["Ga", 0.9987, 0.8349, 0.5059], ["Ga", 0.9994, 0.3317, 0.5098], ["N", 0.0, 0.5, 0.4962], ["N", 0.1667, 0.8333, 0.4962], ["N", 0.0, 0.0, 0.4962], ["N", 0.1667, 0.3333, 0.4962], ["N", 0.3333, 0.6667, 0.4962], ["N", 0.3333, 0.1667, 0.4962], ["N", 0.5, 0.5, 0.4962], ["N", 0.6667, 0.8333, 0.4962], ["N", 0.5, 0.0, 0.4962], ["N", 0.6667, 0.3333, 0.4962], ["N", 0.8333, 0.6667, 0.4962], ["N", 0.8333, 0.1667, 0.4962], ["Ga", 0.0, 0.5, 0.4571], ["Ga", 0.1667, 0.8333, 0.4571], ["Ga", 0.0, 0.0, 0.4571], ["Ga", 0.1667, 0.3333, 0.4571], ["Ga", 0.3333, 0.6667, 0.4571], ["Ga", 0.3333, 0.1667, 0.4571], ["Ga", 0.5, 0.5, 0.4571], ["Ga", 0.6667, 0.8333, 0.4571], ["Ga", 0.5, 0.0, 0.4571], ["Ga", 0.6667, 0.3333, 0.4571], ["Ga", 0.8333, 0.6667, 0.4571], ["Ga", 0.8333, 0.1667, 0.4571], ["N", 0.1667, 0.6667, 0.4443], ["N", 0.3333, 1.0, 0.4443], ["N", 0.1667, 0.1667, 0.4443], ["N", 0.3333, 0.5, 0.4443], ["N", 0.5, 0.8333, 0.4443], ["N", 0.5, 0.3333, 0.4443], ["N", 0.6667, 0.6667, 0.4443], ["N", 0.8333, 1.0, 0.4443], ["N", 0.6667, 0.1667, 0.4443], ["N", 0.8333, 0.5, 0.4443], ["N", 0.0, 0.8333, 0.4443], ["N", 1.0, 0.3333, 0.4443], ["Ga", 0.1667, 0.6667, 0.4051], ["Ga", 0.3333, 1.0, 0.4051], ["Ga", 0.1667, 0.1667, 0.4051], ["Ga", 0.3333, 0.5, 0.4051], ["Ga", 0.5, 0.8333, 0.4051], ["Ga", 0.5, 0.3333, 0.4051], ["Ga", 0.6667, 0.6667, 0.4051], ["Ga", 0.8333, 1.0, 0.4051], ["Ga", 0.6667, 0.1667, 0.4051], ["Ga", 0.8333, 0.5, 0.4051], ["Ga", 0.0, 0.8333, 0.4051], ["Ga", 1.0, 0.3333, 0.4051], ["N", 0.0, 0.5, 0.3923], ["N", 0.1667, 0.8333, 0.3923], ["N", 0.0, 0.0, 0.3923], ["N", 0.1667, 0.3333, 0.3923], ["N", 0.3333, 0.6667, 0.3923], ["N", 0.3333, 0.1667, 0.3923], ["N", 0.5, 0.5, 0.3923], ["N", 0.6667, 0.8333, 0.3923], ["N", 0.5, 0.0, 0.3923], ["N", 0.6667, 0.3333, 0.3923], ["N", 0.8333, 0.6667, 0.3923], ["N", 0.8333, 0.1667, 0.3923], ["Ga", 0.0, 0.5, 0.3532], ["Ga", 0.1667, 0.8333, 0.3532], ["Ga", 0.0, 0.0, 0.3532], ["Ga", 0.1667, 0.3333, 0.3532], ["Ga", 0.3333, 0.6667, 0.3532], ["Ga", 0.3333, 0.1667, 0.3532], ["Ga", 0.5, 0.5, 0.3532], ["Ga", 0.6667, 0.8333, 0.3532], ["Ga", 0.5, 0.0, 0.3532], ["Ga", 0.6667, 0.3333, 0.3532], ["Ga", 0.8333, 0.6667, 0.3532], ["Ga", 0.8333, 0.1667, 0.3532], ["N", 0.1667, 0.6667, 0.3404], ["N", 0.3333, 1.0, 0.3404], ["N", 0.1667, 0.1667, 0.3404], ["N", 0.3333, 0.5, 0.3404], ["N", 0.5, 0.8333, 0.3404], ["N", 0.5, 0.3333, 0.3404], ["N", 0.6667, 0.6667, 0.3404], ["N", 0.8333, 1.0, 0.3404], ["N", 0.6667, 0.1667, 0.3404], ["N", 0.8333, 0.5, 0.3404], ["N", 0.0, 0.8333, 0.3404], ["N", 1.0, 0.3333, 0.3404], ["H", 0.3333, 1.0, 0.32], ["H", 0.1667, 0.1667, 0.32], ["H", 0.3333, 0.5, 0.32], ["H", 0.5, 0.8333, 0.32], ["H", 0.6667, 0.6667, 0.32], ["H", 0.6667, 0.1667, 0.32], ["H", 0.8333, 0.5, 0.32], ["H", 0.0, 0.8333, 0.32], ["H", 1.0, 0.3333, 0.32], ["Ga", 0.9992, 0.4934, 0.9966], ["Ga", 0.163, 0.8274, 0.0003], ["Ga", 0.9997, 0.9988, 0.9989], ["Ga", 0.1722, 0.3337, 0.9982], ["Ga", 0.3352, 0.6685, 0.9984], ["Ga", 0.3323, 0.164, 0.0106], ["Ga", 0.507, 0.4954, 0.9994], ["Ga", 0.6666, 0.8319, 0.9975], ["Ga", 0.4968, 0.0089, 0.9979], ["Ga", 0.6676, 0.328, 0.011], ["Ga", 0.8338, 0.6668, 0.9995], ["Ga", 0.8318, 0.1612, 0.9992], ["N", 0.1632, 0.6597, 0.0119], ["N", 0.3296, 0.9952, 0.0143], ["N", 0.1657, 0.1664, 0.0133], ["N", 0.3396, 0.5006, 0.0114], ["N", 0.5008, 0.8397, 0.0107], ["N", 0.5006, 0.3302, 0.0156], ["N", 0.6668, 0.6653, 0.0123], ["N", 0.8335, 0.9965, 0.0124], ["N", 0.6666, 0.1612, 0.0143], ["N", 0.8351, 0.4985, 0.0126], ["N", 0.9989, 0.8319, 0.0127], ["N", 0.0023, 0.3303, 0.0113], ["Ga", 0.1665, 0.6649, 0.0512], ["Ga", 0.3332, 0.996, 0.0534], ["Ga", 0.1626, 0.1667, 0.053], ["Ga", 0.3339, 0.5005, 0.051], ["Ga", 0.5005, 0.8337, 0.0506], ["Ga", 0.5001, 0.3358, 0.055], ["Ga", 0.667, 0.6676, 0.0514], ["Ga", 0.8328, 0.9987, 0.0513], ["Ga", 0.6668, 0.162, 0.0534], ["Ga", 0.8381, 0.5041, 0.0527], ["Ga", 0.0001, 0.8338, 0.0517], ["Ga", 0.0002, 0.3334, 0.0508], ["N", 0.0, 0.5, 0.0647], ["N", 0.1667, 0.8333, 0.0647], ["N", 0.0, 0.0, 0.0647], ["N", 0.1667, 0.3333, 0.0647], ["N", 0.3333, 0.6667, 0.0647], ["N", 0.3333, 0.1667, 0.0647], ["N", 0.5, 0.5, 0.0647], ["N", 0.6667, 0.8333, 0.0647], ["N", 0.5, 0.0, 0.0647], ["N", 0.6667, 0.3333, 0.0647], ["N", 0.8333, 0.6667, 0.0647], ["N", 0.8333, 0.1667, 0.0647], ["Ga", 0.0, 0.5, 0.1038], ["Ga", 0.1667, 0.8333, 0.1038], ["Ga", 0.0, 0.0, 0.1038], ["Ga", 0.1667, 0.3333, 0.1038], ["Ga", 0.3333, 0.6667, 0.1038], ["Ga", 0.3333, 0.1667, 0.1038], ["Ga", 0.5, 0.5, 0.1038], ["Ga", 0.6667, 0.8333, 0.1038], ["Ga", 0.5, 0.0, 0.1038], ["Ga", 0.6667, 0.3333, 0.1038], ["Ga", 0.8333, 0.6667, 0.1038], ["Ga", 0.8333, 0.1667, 0.1038], ["N", 0.1667, 0.6667, 0.1166], ["N", 0.3333, 1.0, 0.1166], ["N", 0.1667, 0.1667, 0.1166], ["N", 0.3333, 0.5, 0.1166], ["N", 0.5, 0.8333, 0.1166], ["N", 0.5, 0.3333, 0.1166], ["N", 0.6667, 0.6667, 0.1166], ["N", 0.8333, 1.0, 0.1166], ["N", 0.6667, 0.1667, 0.1166], ["N", 0.8333, 0.5, 0.1166], ["N", 0.0, 0.8333, 0.1166], ["N", 1.0, 0.3333, 0.1166], ["Ga", 0.1667, 0.6667, 0.1558], ["Ga", 0.3333, 1.0, 0.1558], ["Ga", 0.1667, 0.1667, 0.1558], ["Ga", 0.3333, 0.5, 0.1558], ["Ga", 0.5, 0.8333, 0.1558], ["Ga", 0.5, 0.3333, 0.1558], ["Ga", 0.6667, 0.6667, 0.1558], ["Ga", 0.8333, 1.0, 0.1558], ["Ga", 0.6667, 0.1667, 0.1558], ["Ga", 0.8333, 0.5, 0.1558], ["Ga", 0.0, 0.8333, 0.1558], ["Ga", 1.0, 0.3333, 0.1558], ["N", 0.0, 0.5, 0.1686], ["N", 0.1667, 0.8333, 0.1686], ["N", 0.0, 0.0, 0.1686], ["N", 0.1667, 0.3333, 0.1686], ["N", 0.3333, 0.6667, 0.1686], ["N", 0.3333, 0.1667, 0.1686], ["N", 0.5, 0.5, 0.1686], ["N", 0.6667, 0.8333, 0.1686], ["N", 0.5, 0.0, 0.1686], ["N", 0.6667, 0.3333, 0.1686], ["N", 0.8333, 0.6667, 0.1686], ["N", 0.8333, 0.1667, 0.1686], ["Ga", 0.0, 0.5, 0.2077], ["Ga", 0.1667, 0.8333, 0.2077], ["Ga", 0.0, 0.0, 0.2077], ["Ga", 0.1667, 0.3333, 0.2077], ["Ga", 0.3333, 0.6667, 0.2077], ["Ga", 0.3333, 0.1667, 0.2077], ["Ga", 0.5, 0.5, 0.2077], ["Ga", 0.6667, 0.8333, 0.2077], ["Ga", 0.5, 0.0, 0.2077], ["Ga", 0.6667, 0.3333, 0.2077], ["Ga", 0.8333, 0.6667, 0.2077], ["Ga", 0.8333, 0.1667, 0.2077], ["N", 0.1667, 0.6667, 0.2205], ["N", 0.3333, 1.0, 0.2205], ["N", 0.1667, 0.1667, 0.2205], ["N", 0.3333, 0.5, 0.2205], ["N", 0.5, 0.8333, 0.2205], ["N", 0.5, 0.3333, 0.2205], ["N", 0.6667, 0.6667, 0.2205], ["N", 0.8333, 1.0, 0.2205], ["N", 0.6667, 0.1667, 0.2205], ["N", 0.8333, 0.5, 0.2205], ["N", 0.0, 0.8333, 0.2205], ["N", 1.0, 0.3333, 0.2205], ["H", 0.3333, 1.0, 0.2409], ["H", 0.1667, 0.1667, 0.2409], ["H", 0.3333, 0.5, 0.2409], ["H", 0.5, 0.8333, 0.2409], ["H", 0.6667, 0.6667, 0.2409], ["H", 0.6667, 0.1667, 0.2409], ["H", 0.8333, 0.5, 0.2409], ["H", 0.0, 0.8333, 0.2409], ["H", 1.0, 0.3333, 0.2409], ["O", 0.8329, 0.6466, 0.963], ["Sr", 0.968, 0.4893, 0.7267], ["Pr", 0.6021, 0.8652, 0.8055], ["O", 0.1719, 0.5099, 0.6571], ["O", 0.8626, 0.9597, 0.7365], ["O", 0.2818, 0.2878, 0.8423], ["Pr", 0.8361, 0.1372, 0.7549], ["O", 0.4311, 0.4868, 0.8941], ["Pr", 0.2576, 0.0655, 0.9459], ["O", 0.1411, 0.2838, 0.5984], ["O", 0.9326, 0.1528, 0.6637], ["O", 0.252, 0.2326, 0.7196], ["O", 0.3333, 0.3519, 0.6541], ["Pr", 0.3557, 0.7197, 0.6773], ["O", 0.5218, 0.4689, 0.7418], ["O", 0.5041, 0.2316, 0.6968], ["O", 0.6946, 0.8639, 0.5986], ["Pr", 0.498, 0.2992, 0.6273], ["O", 0.9593, 0.9682, 0.8468], ["O", 0.6166, 0.9181, 0.8502], ["O", 0.673, 0.827, 0.9609], ["O", 0.5896, 0.8879, 0.7551], ["O", 0.1735, 0.4893, 0.9144], ["Pr", 0.8125, 0.9327, 0.6884], ["Pr", 0.1817, 0.6926, 0.933], ["O", 0.0809, 0.9739, 0.7935], ["O", 0.3965, 0.579, 0.7847], ["O", 0.623, 0.5297, 0.8466], ["O", 0.182, 0.8453, 0.9643], ["O", 0.3801, 0.8447, 0.5883], ["Pr", 0.2771, 0.0092, 0.6914], ["O", 0.3506, 0.1935, 0.9085], ["Sr", 0.5863, 0.7003, 0.8716], ["Pr", 0.2146, 0.4253, 0.8702], ["Sr", 0.8926, 0.682, 0.6761], ["O", 0.0237, 0.0118, 0.9624], ["O", 0.0483, 0.9278, 0.6975], ["Pr", 0.5744, 0.9565, 0.6275], ["O", 0.3529, 0.1178, 0.5973], ["Pr", 0.8665, 0.8314, 0.9353], ["Pr", 0.1668, 0.839, 0.6138], ["O", 0.5252, 0.4481, 0.9647], ["O", 0.6434, 0.2053, 0.6423], ["O", 0.8412, 0.8593, 0.6478], ["Pr", 0.6999, 0.2121, 0.6864], ["O", 0.7652, 0.164, 0.9085], ["Pr", 0.3513, 0.8215, 0.7506], ["Pr", 0.5101, 0.2545, 0.7469], ["Pr", 0.9902, 0.2771, 0.9344], ["O", 0.7053, 0.4033, 0.5982], ["Pr", 0.7226, 0.4177, 0.9489], ["O", 0.703, 0.6909, 0.7031], ["O", 0.0765, 0.5423, 0.5971], ["O", 0.2607, 0.8067, 0.7077], ["Pr", 0.2931, 0.4966, 0.6211], ["O", 0.34, 0.0495, 0.8523], ["O", 0.803, 0.1508, 0.9635], ["O", 0.1919, 0.3261, 0.9616], ["O", 0.4509, 0.2555, 0.7918], ["Pr", 0.0491, 0.1713, 0.8145], ["O", 0.4607, 0.7201, 0.6373], ["O", 0.4901, 0.0708, 0.9637], ["O", 0.0897, 0.2203, 0.7699], ["O", 0.6075, 0.9561, 0.6757], ["O", 0.8705, 0.4463, 0.6798], ["Pr", 0.2605, 0.4292, 0.7481], ["O", 0.334, 0.6662, 0.9617], ["Pr", 0.9215, 0.7817, 0.8198], ["O", 0.0232, 0.3171, 0.7232], ["O", 0.7159, 0.7251, 0.794], ["Pr", 0.5266, 0.3502, 0.8799], ["Pr", 0.9518, 0.08, 0.6205], ["O", 0.052, 0.1973, 0.8911], ["Pr", 0.4708, 0.4539, 0.8119], ["O", 0.0755, 0.3835, 0.8299], ["Pr", 0.1015, 0.0376, 0.7455], ["Pr", 0.6043, 0.9722, 0.936], ["Pr", 0.5092, 0.4627, 0.6913], ["Pr", 0.3835, 0.5082, 0.9388], ["O", 0.3497, 0.5445, 0.7057], ["O", 0.0183, 0.9383, 0.5955], ["O", 0.8196, 0.168, 0.6007], ["Pr", 0.8198, 0.069, 0.8737], ["O", 0.3886, 0.8657, 0.7983], ["O", 0.9499, 0.668, 0.6292], ["O", 0.4968, 0.4965, 0.5998], ["O", 0.3897, 0.8346, 0.9107], ["Sr", 0.3827, 0.8618, 0.8637], ["Pr", 0.6552, 0.7156, 0.7488], ["Pr", 0.1658, 0.0635, 0.877], ["O", 0.097, 0.9125, 0.9136], ["O", 0.1644, 0.5923, 0.7597], ["Pr", 0.731, 0.6797, 0.6185], ["O", 0.6522, 0.5154, 0.6519], ["O", 0.2965, 0.9018, 0.6503], ["Pr", 0.3055, 0.0204, 0.8076], ["O", 0.7321, 0.2701, 0.7376], ["O", 0.3572, 0.6359, 0.8454], ["O", 0.7418, 0.8841, 0.9035], ["O", 0.7028, 0.4685, 0.9095], ["Pr", 0.1396, 0.3182, 0.6843], ["O", 0.9721, 0.4737, 0.9596], ["Pr", 0.887, 0.4273, 0.6293], ["O", 0.318, 0.0179, 0.7486], ["O", 0.1089, 0.7515, 0.8234], ["O", 0.8129, 0.0749, 0.7992], ["Pr", 0.1998, 0.606, 0.8092]]}, "structure_after_r2scan": {"lattice_angstrom": [[9.567, 5.524, 0.0], [-9.567, 5.524, 0.0], [0.0, 0.0, 50.022]], "sites_fractional": [["Ga", 0.0124, 0.5036, 0.563], ["Ga", 0.1723, 0.8353, 0.551], ["Ga", 0.0072, 0.9978, 0.5618], ["Ga", 0.1567, 0.3246, 0.5633], ["Ga", 0.3383, 0.6926, 0.5614], ["Ga", 0.3352, 0.1667, 0.5634], ["Ga", 0.4943, 0.5006, 0.564], ["Ga", 0.6748, 0.8463, 0.5634], ["Ga", 0.484, 0.9887, 0.5605], ["Ga", 0.6686, 0.3439, 0.5649], ["Ga", 0.8342, 0.6614, 0.5538], ["Ga", 0.8274, 0.1702, 0.5644], ["N", 0.1683, 0.6673, 0.5457], ["N", 0.3331, 0.0061, 0.5454], ["N", 0.1705, 0.1665, 0.5486], ["N", 0.3279, 0.508, 0.5516], ["N", 0.5114, 0.8386, 0.5467], ["N", 0.5, 0.3384, 0.5496], ["N", 0.6685, 0.67, 0.5502], ["N", 0.8423, 0.0078, 0.5495], ["N", 0.6562, 0.1663, 0.5511], ["N", 0.841, 0.4982, 0.5481], ["N", 0.0004, 0.8304, 0.5461], ["N", 0.9954, 0.3317, 0.5488], ["Ga", 0.1665, 0.6634, 0.5074], ["Ga", 0.3366, 0.0044, 0.5072], ["Ga", 0.1681, 0.1673, 0.5099], ["Ga", 0.3317, 0.5006, 0.5109], ["Ga", 0.5017, 0.8338, 0.5086], ["Ga", 0.5001, 0.3338, 0.5105], ["Ga", 0.6638, 0.6672, 0.5095], ["Ga", 0.8346, 0.0021, 0.5103], ["Ga", 0.6657, 0.1671, 0.5108], ["Ga", 0.8343, 0.4966, 0.5089], ["Ga", 0.9993, 0.8348, 0.507], ["Ga", 0.9991, 0.3319, 0.5101], ["N", 0.0, 0.5, 0.4962], ["N", 0.1667, 0.8333, 0.4962], ["N", 0.0, 0.0, 0.4962], ["N", 0.1667, 0.3333, 0.4962], ["N", 0.3333, 0.6667, 0.4962], ["N", 0.3333, 0.1667, 0.4962], ["N", 0.5, 0.5, 0.4962], ["N", 0.6667, 0.8333, 0.4962], ["N", 0.5, 0.0, 0.4962], ["N", 0.6667, 0.3333, 0.4962], ["N", 0.8333, 0.6667, 0.4962], ["N", 0.8333, 0.1667, 0.4962], ["Ga", 0.0, 0.5, 0.4571], ["Ga", 0.1667, 0.8333, 0.4571], ["Ga", 0.0, 0.0, 0.4571], ["Ga", 0.1667, 0.3333, 0.4571], ["Ga", 0.3333, 0.6667, 0.4571], ["Ga", 0.3333, 0.1667, 0.4571], ["Ga", 0.5, 0.5, 0.4571], ["Ga", 0.6667, 0.8333, 0.4571], ["Ga", 0.5, 0.0, 0.4571], ["Ga", 0.6667, 0.3333, 0.4571], ["Ga", 0.8333, 0.6667, 0.4571], ["Ga", 0.8333, 0.1667, 0.4571], ["N", 0.1667, 0.6667, 0.4443], ["N", 0.3333, 1.0, 0.4443], ["N", 0.1667, 0.1667, 0.4443], ["N", 0.3333, 0.5, 0.4443], ["N", 0.5, 0.8333, 0.4443], ["N", 0.5, 0.3333, 0.4443], ["N", 0.6667, 0.6667, 0.4443], ["N", 0.8333, 1.0, 0.4443], ["N", 0.6667, 0.1667, 0.4443], ["N", 0.8333, 0.5, 0.4443], ["N", 0.0, 0.8333, 0.4443], ["N", 1.0, 0.3333, 0.4443], ["Ga", 0.1667, 0.6667, 0.4051], ["Ga", 0.3333, 1.0, 0.4051], ["Ga", 0.1667, 0.1667, 0.4051], ["Ga", 0.3333, 0.5, 0.4051], ["Ga", 0.5, 0.8333, 0.4051], ["Ga", 0.5, 0.3333, 0.4051], ["Ga", 0.6667, 0.6667, 0.4051], ["Ga", 0.8333, 1.0, 0.4051], ["Ga", 0.6667, 0.1667, 0.4051], ["Ga", 0.8333, 0.5, 0.4051], ["Ga", 0.0, 0.8333, 0.4051], ["Ga", 1.0, 0.3333, 0.4051], ["N", 0.0, 0.5, 0.3923], ["N", 0.1667, 0.8333, 0.3923], ["N", 0.0, 0.0, 0.3923], ["N", 0.1667, 0.3333, 0.3923], ["N", 0.3333, 0.6667, 0.3923], ["N", 0.3333, 0.1667, 0.3923], ["N", 0.5, 0.5, 0.3923], ["N", 0.6667, 0.8333, 0.3923], ["N", 0.5, 0.0, 0.3923], ["N", 0.6667, 0.3333, 0.3923], ["N", 0.8333, 0.6667, 0.3923], ["N", 0.8333, 0.1667, 0.3923], ["Ga", 0.0, 0.5, 0.3532], ["Ga", 0.1667, 0.8333, 0.3532], ["Ga", 0.0, 0.0, 0.3532], ["Ga", 0.1667, 0.3333, 0.3532], ["Ga", 0.3333, 0.6667, 0.3532], ["Ga", 0.3333, 0.1667, 0.3532], ["Ga", 0.5, 0.5, 0.3532], ["Ga", 0.6667, 0.8333, 0.3532], ["Ga", 0.5, 0.0, 0.3532], ["Ga", 0.6667, 0.3333, 0.3532], ["Ga", 0.8333, 0.6667, 0.3532], ["Ga", 0.8333, 0.1667, 0.3532], ["N", 0.1667, 0.6667, 0.3404], ["N", 0.3333, 1.0, 0.3404], ["N", 0.1667, 0.1667, 0.3404], ["N", 0.3333, 0.5, 0.3404], ["N", 0.5, 0.8333, 0.3404], ["N", 0.5, 0.3333, 0.3404], ["N", 0.6667, 0.6667, 0.3404], ["N", 0.8333, 1.0, 0.3404], ["N", 0.6667, 0.1667, 0.3404], ["N", 0.8333, 0.5, 0.3404], ["N", 0.0, 0.8333, 0.3404], ["N", 1.0, 0.3333, 0.3404], ["H", 0.3333, 1.0, 0.32], ["H", 0.1667, 0.1667, 0.32], ["H", 0.3333, 0.5, 0.32], ["H", 0.5, 0.8333, 0.32], ["H", 0.6667, 0.6667, 0.32], ["H", 0.6667, 0.1667, 0.32], ["H", 0.8333, 0.5, 0.32], ["H", 0.0, 0.8333, 0.32], ["H", 1.0, 0.3333, 0.32], ["Ga", 0.9959, 0.4935, 0.9959], ["Ga", 0.1622, 0.8291, 0.9997], ["Ga", 0.9947, 0.9951, 0.9994], ["Ga", 0.1672, 0.3303, 0.9972], ["Ga", 0.3352, 0.6644, 0.9979], ["Ga", 0.3342, 0.1644, 0.0087], ["Ga", 0.5028, 0.4948, 0.9984], ["Ga", 0.6648, 0.8336, 0.9973], ["Ga", 0.4961, 0.0113, 0.9981], ["Ga", 0.6661, 0.3267, 0.0084], ["Ga", 0.8299, 0.6647, 0.9979], ["Ga", 0.8313, 0.1614, 0.9993], ["N", 0.1634, 0.6603, 0.0111], ["N", 0.3283, 0.995, 0.0145], ["N", 0.1653, 0.164, 0.0127], ["N", 0.3354, 0.4959, 0.0115], ["N", 0.4981, 0.8389, 0.0106], ["N", 0.5008, 0.3311, 0.0151], ["N", 0.6637, 0.6649, 0.0117], ["N", 0.8314, 0.9964, 0.0129], ["N", 0.6666, 0.1619, 0.0146], ["N", 0.8327, 0.4982, 0.0121], ["N", 0.9954, 0.8282, 0.0126], ["N", 0.0011, 0.3314, 0.0113], ["Ga", 0.1664, 0.6649, 0.0505], ["Ga", 0.3329, 0.9966, 0.053], ["Ga", 0.1634, 0.1666, 0.0522], ["Ga", 0.3333, 0.4996, 0.0506], ["Ga", 0.5001, 0.8339, 0.0502], ["Ga", 0.5004, 0.3356, 0.0541], ["Ga", 0.6667, 0.6675, 0.0507], ["Ga", 0.8324, 0.9988, 0.0513], ["Ga", 0.6668, 0.1632, 0.053], ["Ga", 0.837, 0.5034, 0.0519], ["Ga", 0.9994, 0.8328, 0.0513], ["Ga", 0.0003, 0.3337, 0.0505], ["N", 0.0, 0.5, 0.0647], ["N", 0.1667, 0.8333, 0.0647], ["N", 0.0, 0.0, 0.0647], ["N", 0.1667, 0.3333, 0.0647], ["N", 0.3333, 0.6667, 0.0647], ["N", 0.3333, 0.1667, 0.0647], ["N", 0.5, 0.5, 0.0647], ["N", 0.6667, 0.8333, 0.0647], ["N", 0.5, 0.0, 0.0647], ["N", 0.6667, 0.3333, 0.0647], ["N", 0.8333, 0.6667, 0.0647], ["N", 0.8333, 0.1667, 0.0647], ["Ga", 0.0, 0.5, 0.1038], ["Ga", 0.1667, 0.8333, 0.1038], ["Ga", 0.0, 0.0, 0.1038], ["Ga", 0.1667, 0.3333, 0.1038], ["Ga", 0.3333, 0.6667, 0.1038], ["Ga", 0.3333, 0.1667, 0.1038], ["Ga", 0.5, 0.5, 0.1038], ["Ga", 0.6667, 0.8333, 0.1038], ["Ga", 0.5, 0.0, 0.1038], ["Ga", 0.6667, 0.3333, 0.1038], ["Ga", 0.8333, 0.6667, 0.1038], ["Ga", 0.8333, 0.1667, 0.1038], ["N", 0.1667, 0.6667, 0.1166], ["N", 0.3333, 1.0, 0.1166], ["N", 0.1667, 0.1667, 0.1166], ["N", 0.3333, 0.5, 0.1166], ["N", 0.5, 0.8333, 0.1166], ["N", 0.5, 0.3333, 0.1166], ["N", 0.6667, 0.6667, 0.1166], ["N", 0.8333, 1.0, 0.1166], ["N", 0.6667, 0.1667, 0.1166], ["N", 0.8333, 0.5, 0.1166], ["N", 0.0, 0.8333, 0.1166], ["N", 1.0, 0.3333, 0.1166], ["Ga", 0.1667, 0.6667, 0.1558], ["Ga", 0.3333, 1.0, 0.1558], ["Ga", 0.1667, 0.1667, 0.1558], ["Ga", 0.3333, 0.5, 0.1558], ["Ga", 0.5, 0.8333, 0.1558], ["Ga", 0.5, 0.3333, 0.1558], ["Ga", 0.6667, 0.6667, 0.1558], ["Ga", 0.8333, 1.0, 0.1558], ["Ga", 0.6667, 0.1667, 0.1558], ["Ga", 0.8333, 0.5, 0.1558], ["Ga", 0.0, 0.8333, 0.1558], ["Ga", 1.0, 0.3333, 0.1558], ["N", 0.0, 0.5, 0.1686], ["N", 0.1667, 0.8333, 0.1686], ["N", 0.0, 0.0, 0.1686], ["N", 0.1667, 0.3333, 0.1686], ["N", 0.3333, 0.6667, 0.1686], ["N", 0.3333, 0.1667, 0.1686], ["N", 0.5, 0.5, 0.1686], ["N", 0.6667, 0.8333, 0.1686], ["N", 0.5, 0.0, 0.1686], ["N", 0.6667, 0.3333, 0.1686], ["N", 0.8333, 0.6667, 0.1686], ["N", 0.8333, 0.1667, 0.1686], ["Ga", 0.0, 0.5, 0.2077], ["Ga", 0.1667, 0.8333, 0.2077], ["Ga", 0.0, 0.0, 0.2077], ["Ga", 0.1667, 0.3333, 0.2077], ["Ga", 0.3333, 0.6667, 0.2077], ["Ga", 0.3333, 0.1667, 0.2077], ["Ga", 0.5, 0.5, 0.2077], ["Ga", 0.6667, 0.8333, 0.2077], ["Ga", 0.5, 0.0, 0.2077], ["Ga", 0.6667, 0.3333, 0.2077], ["Ga", 0.8333, 0.6667, 0.2077], ["Ga", 0.8333, 0.1667, 0.2077], ["N", 0.1667, 0.6667, 0.2205], ["N", 0.3333, 1.0, 0.2205], ["N", 0.1667, 0.1667, 0.2205], ["N", 0.3333, 0.5, 0.2205], ["N", 0.5, 0.8333, 0.2205], ["N", 0.5, 0.3333, 0.2205], ["N", 0.6667, 0.6667, 0.2205], ["N", 0.8333, 1.0, 0.2205], ["N", 0.6667, 0.1667, 0.2205], ["N", 0.8333, 0.5, 0.2205], ["N", 0.0, 0.8333, 0.2205], ["N", 1.0, 0.3333, 0.2205], ["H", 0.3333, 1.0, 0.2409], ["H", 0.1667, 0.1667, 0.2409], ["H", 0.3333, 0.5, 0.2409], ["H", 0.5, 0.8333, 0.2409], ["H", 0.6667, 0.6667, 0.2409], ["H", 0.6667, 0.1667, 0.2409], ["H", 0.8333, 0.5, 0.2409], ["H", 0.0, 0.8333, 0.2409], ["H", 1.0, 0.3333, 0.2409], ["O", 0.8171, 0.6443, 0.9615], ["Sr", 0.9474, 0.5095, 0.727], ["Pr", 0.5696, 0.8889, 0.8049], ["O", 0.1319, 0.5057, 0.6557], ["O", 0.8383, 0.9808, 0.7366], ["O", 0.255, 0.3081, 0.8416], ["Pr", 0.806, 0.1548, 0.7549], ["O", 0.4094, 0.5104, 0.8894], ["Pr", 0.2229, 0.0679, 0.9442], ["O", 0.1296, 0.2837, 0.5987], ["O", 0.9191, 0.1636, 0.662], ["O", 0.2461, 0.2726, 0.7203], ["O", 0.3189, 0.37, 0.655], ["Pr", 0.3, 0.7175, 0.6758], ["O", 0.4953, 0.4946, 0.7464], ["O", 0.4835, 0.2563, 0.6952], ["O", 0.6869, 0.8686, 0.5997], ["Pr", 0.492, 0.3147, 0.6291], ["O", 0.9369, 0.0019, 0.8467], ["O", 0.5938, 0.9469, 0.85], ["O", 0.6718, 0.8392, 0.961], ["O", 0.564, 0.9186, 0.7546], ["O", 0.1641, 0.4974, 0.9137], ["Pr", 0.7986, 0.9489, 0.6884], ["Pr", 0.2004, 0.6977, 0.9354], ["O", 0.0661, 0.0115, 0.7929], ["O", 0.3802, 0.6248, 0.7845], ["O", 0.5951, 0.5544, 0.8436], ["O", 0.1827, 0.8545, 0.964], ["O", 0.3592, 0.8492, 0.5868], ["Pr", 0.2583, 0.0295, 0.6931], ["O", 0.313, 0.2401, 0.9109], ["Sr", 0.562, 0.7243, 0.87], ["Pr", 0.1952, 0.4544, 0.8675], ["Sr", 0.8747, 0.6955, 0.6765], ["O", 0.0033, 0.997, 0.9631], ["O", 0.0354, 0.9783, 0.6978], ["Pr", 0.5633, 0.9719, 0.6303], ["O", 0.3509, 0.1271, 0.5981], ["Pr", 0.8448, 0.8306, 0.9342], ["Pr", 0.1639, 0.8558, 0.6146], ["O", 0.5103, 0.4378, 0.9642], ["O", 0.6329, 0.2219, 0.642], ["O", 0.8274, 0.8647, 0.6483], ["Pr", 0.6772, 0.2307, 0.6873], ["O", 0.75, 0.1893, 0.9105], ["Pr", 0.3241, 0.8475, 0.7503], ["Pr", 0.4847, 0.2775, 0.746], ["Pr", 0.9773, 0.2928, 0.933], ["O", 0.7006, 0.4213, 0.5986], ["Pr", 0.7, 0.4156, 0.9445], ["O", 0.6883, 0.7065, 0.7042], ["O", 0.0753, 0.5417, 0.5973], ["O", 0.2144, 0.8096, 0.7075], ["Pr", 0.278, 0.4999, 0.6219], ["O", 0.3413, 0.1051, 0.8555], ["O", 0.8036, 0.154, 0.964], ["O", 0.1687, 0.3054, 0.9609], ["O", 0.4322, 0.2749, 0.7911], ["Pr", 0.0248, 0.2048, 0.8137], ["O", 0.4186, 0.7334, 0.637], ["O", 0.4973, 0.09, 0.9653], ["O", 0.0672, 0.2537, 0.7695], ["O", 0.6022, 0.9818, 0.6759], ["O", 0.8555, 0.46, 0.6796], ["Pr", 0.2394, 0.4616, 0.7484], ["O", 0.3383, 0.6482, 0.9616], ["Pr", 0.9036, 0.8258, 0.8181], ["O", 0.9986, 0.3339, 0.7225], ["O", 0.6877, 0.7421, 0.793], ["Pr", 0.4882, 0.3652, 0.8737], ["Pr", 0.934, 0.0793, 0.6206], ["O", 0.0295, 0.2254, 0.8889], ["Pr", 0.4704, 0.4927, 0.8054], ["O", 0.0573, 0.4189, 0.8283], ["Pr", 0.0817, 0.0757, 0.7452], ["Pr", 0.6056, 0.9879, 0.9363], ["Pr", 0.4857, 0.4844, 0.6922], ["Pr", 0.3589, 0.4664, 0.9339], ["O", 0.3275, 0.5689, 0.7053], ["O", 0.0139, 0.9438, 0.5963], ["O", 0.8064, 0.1705, 0.6007], ["Pr", 0.7956, 0.0859, 0.8742], ["O", 0.3644, 0.9026, 0.7976], ["O", 0.944, 0.6768, 0.6299], ["O", 0.4872, 0.5059, 0.6005], ["O", 0.3901, 0.8631, 0.9121], ["Sr", 0.3673, 0.8997, 0.8659], ["Pr", 0.6296, 0.7463, 0.7481], ["Pr", 0.1403, 0.0977, 0.8766], ["O", 0.0731, 0.9366, 0.9117], ["O", 0.1407, 0.6196, 0.7604], ["Pr", 0.7268, 0.6837, 0.6183], ["O", 0.636, 0.5321, 0.6531], ["O", 0.2859, 0.9274, 0.6518], ["Pr", 0.2849, 0.0546, 0.8102], ["O", 0.7047, 0.2893, 0.7371], ["O", 0.3292, 0.6764, 0.8461], ["O", 0.7273, 0.9037, 0.9035], ["O", 0.6597, 0.4728, 0.9067], ["Pr", 0.1164, 0.3242, 0.6848], ["O", 0.9698, 0.4799, 0.9592], ["Pr", 0.8887, 0.4383, 0.6319], ["O", 0.2926, 0.0438, 0.7436], ["O", 0.0912, 0.7937, 0.8244], ["O", 0.7865, 0.0964, 0.7991], ["Pr", 0.1775, 0.6435, 0.8097]]}, "definitions": "The barrier for holes is the channel's valence edge less the insulator's, and that for electrons is the insulator's conduction edge less the channel's. By our own rule, the glass's valence edge passes over one filled level for every 20 anions, which in oxides usually puts it 0.2 to 0.7 eV under the highest, and with nitrogen can put it further. Its conduction edge passes over up to as many empty levels that are spread over fewer than ten atoms.", "notes_on_the_results": {"caveats": ["Half or more of this design's stacks partly crystallised, so its mean barriers aren't those of a wholly amorphous insulator."]}, "run_times": ["r²SCAN and HSE06 on the channel's crystal in our DFT code (4 atoms): 11 s on 16 vCPUs (Intel Xeon).", "melt, quench and vibrations of the glass with PET-MAD, 6 runs (93 atoms): 1,177 to 1,280 s each on 4 vCPUs (Intel Xeon).", "r²SCAN relaxation of the glass in our DFT code, 6 runs (93 atoms): 318 to 1,012 s each on 16 vCPUs (AMD EPYC, Intel Xeon).", "levels of the glass in our DFT code, once with HSE06 and twice with dielectric-dependent PBE0, 6 runs (93 atoms): 207 to 689 s each on 16 vCPUs (AMD EPYC, Intel Xeon).", "melt and quench of the insulator on the channel with PET-MAD, 10 runs (275 atoms): 645 to 2,006 s each on 16 vCPUs (AMD EPYC, Intel Xeon).", "r²SCAN relaxation of the stack in our DFT code, 10 runs (365 atoms): 609 to 1,443 s each on 16 vCPUs (AMD EPYC, Intel Xeon)."]}